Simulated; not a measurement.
{"material": "amorphous Zn₅₃In₄₇ oxide", "family": "amorphous oxide semiconductors", "design": {"base": "Zn", "second": "In", "second_percent": 47, "third": null, "third_percent": 0, "fourth": null, "fourth_percent": 0}, "nominal_atomic_percent": {"In": 21.03, "O": 55.26, "Zn": 23.71}, "method": "One cell of this glass, which learned potentials quenched from the melt and DFT then relaxed. One cell's values scatter about the glass's. Springs kept the hot anions from pairing. So fast a quench leaves more disorder than a real glass has, and the composition may really crystallise or unmix. VASP then calculated the cells in r²SCAN+rVV10 at one k-point, without spin. A cell counts as relaxed if no force is over 0.15 eV/Å. A learned potential proposes how the ions follow a strain or a field, and directions in which it slides are pinned. That can leave one cell's modulus a fifth too high. The moduli are Voigt's averages, an upper bound. Neighbours are counted within 1.32 times the cation's usual distance to its three nearest anions, and their means are over the cations. The mean bond length averages each kind of bond's median. The formation energy is from the elements' crystals and molecules, whose runs had their own cutoff and k-meshes, with no correction. The electrons' responses are plain r²SCAN's. The spectrum is of independent electrons on a finer mesh, with the empty bands raised by HSE06's shift. Tauc's line is fitted where α is 30,000 to 200,000 per cm, and no gap is given where it ends well below the cells' lowest transitions. The index is at 633 nm, from ε∞ in a finite field, with that spectrum's dispersion.", "check_against_measurements": {"summary": "Against measurements on dense films and bulk glasses of oxides and oxynitrides, this method's mean error, and its root-mean-square error in a change, were: density 1% low and 5% (45 cases); Young's modulus 18% low and 21% (29 cases); index 1% high and 3% (34 cases); dielectric constant κ 3% low and 37% (76 cases); Tauc gap 13% low and 23% (31 cases, and 1 with no value). Over amorphous materials of all sorts, they were 1% high and 2% for 50 bond lengths, and 1% high and 13% for 53 coordination numbers. No formation energy or thermal conductivity was compared.", "properties": {"density": {"bar": "met", "least_change_taken_as_resolved": "12%"}, "Young's modulus": {"bar": "missed, with an error in a change of 21% (23% among films), against a bar of 11% and 64% for predicting no change", "least_change_taken_as_resolved": "26%"}, "refractive index": {"bar": "missed, with an error in a change of 4.1% among films, against a bar of 3.5% and 19% for predicting no change", "least_change_taken_as_resolved": "7%"}, "dielectric constant κ": {"bar": "missed, with an error in a change of 37% (45% among films), against a bar of 15% and 90% for predicting no change", "least_change_taken_as_resolved": "57%"}, "mean bond length": {"bar": "missed, with an error in a change of 2.7% among films, against a bar of 2% and 22% for predicting no change", "least_change_taken_as_resolved": "4%"}, "mean coordination number": {"bar": "missed, with an error in a change of 13% (15% among films), against a bar of 10% and 69% for predicting no change", "least_change_taken_as_resolved": "17%"}}}, "atoms_in_the_cell": {"In": 20, "O": 53, "Zn": 23}, "density_g_per_cm3": 6.26, "youngs_modulus_gpa": 84.617, "mean_coordination": 4.767, "mean_bond_length_angstrom": 2.077, "formation_energy_ev_per_atom": -1.637, "bulk_modulus_gpa": 98.208, "shear_modulus_gpa": 31.192, "failures": [], "structure_from_the_learned_potential": {"cubic_cell_side_angstrom": 10.767, "positions_angstrom": {"In": [[3.683, 2.382, 2.31], [1.12, 2.161, 4.414], [6.866, 9.608, 9.935], [2.217, 5.836, 2.347], [5.916, 1.47, 10.636], [6.523, 4.533, 2.635], [3.659, 7.549, 5.793], [4.13, 0.978, 7.408], [2.354, 0.818, 10.335], [4.687, 6.196, 10.635], [1.165, 7.928, 7.651], [8.115, 4.01, 10.332], [1.0, 5.37, 9.621], [7.914, 1.162, 7.808], [9.815, 4.766, 2.429], [8.817, 7.594, 4.228], [0.722, 5.552, 5.297], [0.008, 3.105, 7.528], [8.397, 1.806, 2.077], [3.035, 4.474, 7.582]], "O": [[4.363, 5.539, 6.117], [9.673, 4.599, 8.962], [9.855, 1.456, 8.476], [7.284, 0.676, 3.397], [1.537, 3.4, 8.837], [7.508, 9.909, 7.853], [1.022, 8.915, 2.36], [6.792, 2.996, 1.113], [0.138, 1.454, 6.057], [7.221, 4.484, 6.668], [1.694, 1.517, 1.433], [3.203, 7.211, 1.123], [0.705, 7.48, 9.797], [8.359, 5.376, 1.146], [5.168, 0.219, 5.75], [5.383, 3.106, 3.877], [10.174, 0.994, 3.25], [9.926, 4.335, 6.046], [5.684, 7.924, 5.504], [3.212, 5.416, 9.478], [0.199, 10.451, 0.016], [2.965, 9.621, 10.688], [5.17, 0.099, 8.993], [4.001, 2.04, 0.301], [8.004, 7.083, 7.204], [7.884, 1.676, 5.824], [4.795, 9.162, 3.17], [2.119, 3.799, 5.617], [8.351, 3.548, 3.386], [1.277, 5.836, 7.397], [7.717, 8.37, 2.587], [7.173, 6.093, 4.123], [10.703, 7.723, 5.746], [3.647, 4.422, 2.665], [2.282, 6.616, 4.289], [3.194, 8.135, 7.751], [4.5, 2.977, 7.426], [5.667, 10.22, 0.819], [8.363, 9.401, 5.258], [6.433, 5.229, 9.523], [10.339, 6.363, 3.569], [7.04, 2.523, 9.082], [5.531, 7.926, 9.636], [2.307, 0.528, 8.27], [0.758, 3.797, 3.19], [2.482, 9.247, 5.315], [5.85, 6.328, 1.652], [7.951, 0.518, 0.093], [9.678, 2.783, 0.669], [0.815, 5.076, 0.936], [10.496, 9.395, 8.052], [2.975, 1.291, 3.92], [8.301, 8.065, 10.21]], "Zn": [[8.879, 5.401, 7.396], [9.745, 1.089, 10.352], [6.031, 3.913, 8.068], [3.74, 10.327, 4.374], [1.595, 8.314, 0.575], [9.059, 8.71, 6.98], [5.908, 7.523, 3.404], [6.601, 9.96, 2.475], [8.242, 3.565, 5.298], [0.811, 3.139, 1.196], [1.154, 8.387, 4.189], [6.166, 1.606, 4.743], [3.89, 4.211, 4.705], [6.503, 9.531, 6.131], [10.06, 8.883, 9.974], [4.085, 9.085, 1.401], [6.375, 6.098, 5.969], [0.549, 0.269, 7.508], [4.022, 9.128, 9.115], [0.481, 10.698, 2.011], [7.103, 6.958, 8.889], [7.699, 7.16, 1.09], [8.971, 0.399, 4.669]]}}, "structure_relaxed_by_dft": {"cubic_cell_side_angstrom": 10.723, "positions_angstrom": {"In": [[3.698, 2.382, 2.285], [1.109, 2.135, 4.37], [6.837, 9.574, 9.908], [2.218, 5.847, 2.328], [5.886, 1.478, 10.586], [6.496, 4.512, 2.624], [3.643, 7.522, 5.769], [4.114, 0.964, 7.353], [2.323, 0.883, 10.247], [4.665, 6.169, 10.597], [1.154, 7.875, 7.617], [8.086, 3.999, 10.287], [0.985, 5.328, 9.587], [7.873, 1.15, 7.783], [9.774, 4.768, 2.415], [8.765, 7.552, 4.24], [0.729, 5.492, 5.25], [0.027, 3.077, 7.487], [8.367, 1.784, 2.063], [3.025, 4.437, 7.568]], "O": [[4.335, 5.51, 6.106], [9.651, 4.575, 8.927], [9.818, 1.446, 8.422], [7.273, 0.669, 3.395], [1.535, 3.315, 8.849], [7.48, 9.851, 7.833], [1.031, 8.87, 2.35], [6.756, 2.984, 1.112], [0.086, 1.41, 5.984], [7.197, 4.454, 6.653], [1.707, 1.527, 1.431], [3.193, 7.211, 1.099], [0.689, 7.438, 9.752], [8.319, 5.362, 1.134], [5.149, 0.201, 5.716], [5.354, 3.085, 3.85], [10.15, 1.001, 3.218], [9.891, 4.303, 6.015], [5.663, 7.882, 5.469], [3.192, 5.353, 9.467], [0.215, 10.416, 0.01], [2.937, 9.641, 10.634], [5.165, 0.116, 8.945], [3.979, 2.078, 0.263], [7.963, 7.049, 7.153], [7.842, 1.674, 5.812], [4.748, 9.118, 3.166], [2.106, 3.736, 5.625], [8.325, 3.526, 3.359], [1.273, 5.773, 7.371], [7.678, 8.332, 2.597], [7.157, 6.035, 4.114], [10.65, 7.66, 5.747], [3.631, 4.419, 2.649], [2.29, 6.586, 4.283], [3.184, 8.076, 7.731], [4.485, 2.955, 7.383], [5.639, 10.208, 0.832], [8.35, 9.375, 5.237], [6.397, 5.211, 9.499], [10.305, 6.368, 3.544], [7.021, 2.523, 9.052], [5.505, 7.9, 9.612], [2.295, 0.51, 8.196], [0.754, 3.821, 3.217], [2.432, 9.215, 5.322], [5.809, 6.303, 1.665], [7.937, 0.518, 0.094], [9.646, 2.788, 0.671], [0.808, 5.071, 0.94], [10.456, 9.351, 8.026], [2.973, 1.291, 3.898], [8.266, 8.031, 10.163]], "Zn": [[8.854, 5.377, 7.36], [9.729, 1.108, 10.297], [5.994, 3.901, 8.044], [3.703, 10.279, 4.364], [1.586, 8.308, 0.542], [9.017, 8.68, 6.964], [5.865, 7.472, 3.385], [6.555, 9.916, 2.5], [8.203, 3.553, 5.265], [0.82, 3.143, 1.204], [1.12, 8.34, 4.176], [6.146, 1.594, 4.722], [3.87, 4.187, 4.69], [6.49, 9.491, 6.093], [10.01, 8.859, 9.933], [4.052, 9.079, 1.385], [6.339, 6.055, 5.949], [0.542, 0.246, 7.436], [3.997, 9.11, 9.076], [0.505, 10.658, 1.992], [7.064, 6.931, 8.837], [7.668, 7.145, 1.088], [8.988, 0.424, 4.691]]}}, "run_times": ["melt and quench on the learned potential PET-MAD-S 1.6 (with VASP's single points, to correct its pressure), 6 runs (96 to 103 atoms): 2,729 to 4,691 s each on 16 vCPUs (AMD EPYC, Intel Xeon).", "r²SCAN+rVV10 relaxation in VASP, 6 runs (96 to 103 atoms): 787 to 3,495 s each on 16 vCPUs (AMD EPYC, Intel Xeon).", "r²SCAN response to a field in VASP, 4 runs (96 to 103 atoms): 2,276 to 4,030 s each on 16 vCPUs (AMD EPYC, Intel Xeon).", "r²SCAN+rVV10 force constants in VASP, 4 runs (96 to 103 atoms): 1,482 to 2,605 s each on 16 vCPUs (AMD EPYC, Intel Xeon).", "r²SCAN+rVV10 elastic constants in VASP, 6 runs (96 to 103 atoms): 2,350 to 3,714 s each on 16 vCPUs (AMD EPYC, Intel Xeon).", "HSE06 levels in VASP, 4 runs (96 to 103 atoms): 305 to 513 s each on 16 vCPUs (AMD EPYC, Intel Xeon).", "r²SCAN optical spectrum in VASP, 4 runs (96 to 103 atoms): 1,521 to 2,814 s each on 16 vCPUs (AMD EPYC, Intel Xeon)."]}